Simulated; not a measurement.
{"formula": "Cs4LiPu3O12", "space_group": "Fmm2", "property": "effective masses", "method": {"name": "r²SCAN without spin–orbit coupling or phonons, as the bare bands' conductivity masses, averaged over each edge's carriers at 300 K", "program": "The DFT code and BoltzTraP2 26.3.1"}, "notes": ["A carrier's mass is the harmonic mean over directions.", "The distance to the next band is the least at one k-point, among the states within 0.1 eV of the edge.", "The moments are held in their order, which a real crystal may have lost at 300 K. Another order, even of nearly the same energy, can halve or double a heavy mass.", "Values are capped at 50 mₑ. A heavier mass is only rough, and the interpolation's noise can make it far too light.", "In reality an actinide's 5f bands are much changed by spin–orbit coupling and by correlation, which are left out, so the figures for any edge that is made of them are only a rough guide.", "The remaining notes are on the crystal's structure and ground state.", "A partly filled 5f shell has several states in r²SCAN, and a calculation can end in one that is up to 0.1 eV per atom above the lowest, with another gap and another ranking of the magnetic orders. An order of the 5f electrons can distort a crystal far more here than it really does: in our tests it strained a cubic one by 3.5%.", "r²SCAN puts the filled 5f levels of plutonium too high and the empty ones too low, so the real gap may be much wider than r²SCAN's, as it was by 1.5 to 2 eV in our tests of three dioxides.", "The ground state's band edges weren't searched for again with spin–orbit coupling, so its gap with that may be too wide. The ground state's two gaps alone don't show whether spin–orbit coupling has inverted the bands.", "With spin–orbit coupling a gap in r²SCAN is usually too narrow, unless the bands are inverted, so it needn't be nearer the real one than the gap without.", "r²SCAN can choose the wrong magnetic order, or give one to a crystal that really has none."], "caution": "Some of these results are doubtful; see the notes after them.", "values": {"electron_mass_mₑ": 3.9, "electron_masses_by_direction_mₑ": {"along a": 1.4, "along b": 19, "along c": "over 50"}, "electron_density_of_states_mass_mₑ": 7.2, "effective_density_of_conduction_states_at_300_K_per_cm3": 4.9e+20, "distance_to_the_next_conduction_band_of_its_spin_eV": 0.0, "hole_mass_mₑ": "over 50", "hole_masses_by_direction_mₑ": {"along b": 39, "along a": "over 50", "along c": "over 50"}, "hole_density_of_states_mass_mₑ": 15, "effective_density_of_valence_states_at_300_K_per_cm3": 1.5e+21, "distance_to_the_next_valence_band_of_its_spin_eV": 0.03}, "structure": {"cell": {"a": 8.787, "b": 12.532, "c": 12.663}, "sites": [["Cs", "8b", 0.25, 0.25, 0], ["Cs", "8d", 0.2364, 0, 0.2355], ["Li", "4a", 0, 0, 0.9299], ["Pu", "4a", 0, 0, 0.4916], ["Pu", "8c", 0, 0.2434, 0.7506], ["O", "8b", 0.25, 0.25, 0.2504], ["O", "8c", 0, 0.1307, 0.6357], ["O", "8c", 0, 0.1353, 0.855], ["O", "8c", 0, 0.1405, 0.3632], ["O", "8c", 0, 0.1533, 0.1477], ["O", "8d", 0.2085, 0, 0.4899]], "relaxed_in": "r²SCAN", "starting_structure": "a calculated one from the Alexandria database"}, "ground_state": {"method": "r²SCAN", "program": "dft", "energy_above_hull_meV_per_atom": 35, "magnetic_order": "antiferromagnetic", "kind_of_order_is_decided_in_this_method": false}, "notes_on_the_results": {"notes": ["Spin–orbit coupling, which is left out, takes much of r²SCAN's gap, so the real masses may be far from these, and even several times lighter.", "Electrons: 1.40 mₑ along a, 18.6 along b and 91 along c, with a harmonic mean of 3.85. Their density-of-states mass, with all bands and valleys, is 7.22 mₑ. At the edge's own wavevector, the next band of its spin lies 0.02 eV higher. Among the states within 0.1 eV of the edge, that vertical distance falls to zero.", "Holes: 39.1 mₑ along b, 62 along a and 5500 along c, with a harmonic mean of 71. Their density-of-states mass, with all bands and valleys, is 15.5 mₑ. At the edge's own wavevector, the next band of its spin lies 0.04 eV lower. Among the states within 0.1 eV of the edge, that vertical distance falls to about 0.03 eV.", "The gap of these bands, 0.89 eV, is well under HSE06's, 2.32, so their edges may be other states than the real ones, or have other shapes.", "The magnetic cell is twice as large as the crystal's primitive cell. That folds the bands, so the next band can be the same one, brought from another wavevector.", "The remaining notes are on the crystal's structure and ground state.", "The crystal's relaxation began in space group Im-3m with 20 atoms in the primitive cell, and didn't keep that symmetry.", "The ground state's moments on plutonium are the spins alone, without the orbital moments that spin–orbit coupling brings. The real moments on plutonium, and their order, may be quite different, or they may vanish.", "The magnetic order is undecided, since a start with parallel spins from this structure ends lower.", "Against the structure on which the magnetic orders were first compared, the lowest one's relaxation strains the crystal by up to 1.9% and shifts atoms by up to 0.80 Å.", "Relaxed from the crystal's structure, a start with parallel spins ends as low or lower, so the magnetic order is in doubt."], "on_the_method": {"known_error": "We have no test on magnets or on bands as narrow as its electrons' and holes', whose masses depend strongly on the functional, and whose real carriers often hop as small polarons."}}, "run_times": {"this_property": ["r²SCAN single point with band energies, 7 runs (40 atoms, 63 k-points, spin-polarised): from 3.8 min (bands at 24 k-points) to 17 min (bands at 160 k-points) on 16 vCPUs (Intel Xeon), summing to 91 min.", "BoltzTraP2, band interpolation and Boltzmann transport (40 atoms, 20 bands, 394 irreducible k-points): 5 s on 4 vCPUs (AMD EPYC).", "Together these used 24 vCPU-hours."]}}